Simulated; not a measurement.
{"formula": "SrIrF6·2H2O", "space_group": "P2_1/c", "property": "relaxed structure and formation energy", "method": {"name": "r²SCAN", "program": "Our DFT code, and our DFT code for spin–orbit coupling, in r²SCAN's locally collinear form", "known_error": "On oxides and halides in our tests, it missed measured formation enthalpies by 0.07 eV per atom and volumes by 1% on average. Its competing phases and elements may have used any of our builds. Put on one zero, their energies agreed within 0.13 meV per atom in nine of ten, but about one magnetic run in fifty ended in another state."}, "notes": ["The values with spin–orbit coupling rest on a further run, with no atom moved and the spins started along c. All the others leave it out. In our tests on six compounds, our DFT code and VASP differed by 0.01 eV per atom on average in the coupling's effect on the formation energy.", "The hull is built from a list of measured and predicted phases of these elements, in the same method. Most of those were relaxed by a learned potential and then loosely by DFT, which in a few left the potential's cell as it was.", "In our tests the cohesive energies of 22 transition metals missed by 0.4 eV per atom on average, and a compound carries its elements' errors in proportion.", "The formation energy leaves out zero-point energy, which matters with so much hydrogen.", "A label such as O1 counts that element's sites, in the structure's order.", "The magnetic orders were compared without spin–orbit coupling, which is strong on Ir, and can change which is lowest.", "r²SCAN can choose the wrong magnetic order, or give one to a crystal that really has none."], "caution": "Some of these results are doubtful; see the notes after them.", "values": {"formation_energy_eV_per_atom": -1.986, "energy_above_hull_meV_per_atom": 96, "cohesive_energy_eV_per_atom": 4.07, "band_gap_eV": 0.57, "gap_is_direct": true, "least_direct_gap_eV": 0.57, "density_g_per_cm3": 4.42, "volume_Å3_per_atom": 11.54, "magnetic_order": "ferromagnetic", "kind_of_order_is_decided_in_this_method": false, "net_moment_μB_per_formula_unit": 1.0, "formation_energy_with_spin_orbit_eV_per_atom": -2.007, "band_gap_with_spin_orbit_eV": 0.78, "dimensions_of_bonding": 3, "is_polar": false, "nearest_neighbours_Å": {"O–H": 0.97, "H–F": 1.73, "Ir–F": 1.91, "Sr–F": 2.44}, "neighbours": {"Sr": "5 F (1 at 2.44, 3 at 2.47 and 1 at 2.53 Å) and 3 O (1 at 2.62, 1 at 2.64 and 1 at 2.68 Å)", "Ir": "6 F at 1.91 to 1.99 Å [IrF₆ octahedron, angles 86 to 95°]", "O1": "2 H at 0.98 Å (106° apart) and 2 Sr at 2.64 and 2.68 Å (Sr–O–Sr 110°)", "O2": "2 H at 0.97 and 0.98 Å (106° apart) and 1 Sr at 2.62 Å", "H1": "1 O at 0.98 Å, facing 1 F at 1.75 Å (O–H···F 156°)", "H2": "1 O at 0.98 Å, facing 1 O at 1.87 Å (O–H···O 167°)", "H3": "1 O at 0.98 Å, facing 1 F at 1.73 Å (O–H···F 169°)", "H4": "1 O at 0.97 Å, facing 1 F at 2.23 Å (O–H···F 137°)", "F1, F2, F4, F5 and F6": "1 Ir at 1.91 to 1.99 Å and 1 Sr at 2.44 to 2.53 Å", "F3": "2 H at 1.73 and 1.75 Å (bonded to other atoms) and 1 Ir at 1.98 Å"}, "lowest_mixture_of_other_formulas": [{"formula": "SrH6F8", "space_group": "P-62c", "share_of_atoms": 0.536, "formation_energy_eV_per_atom": -2.197, "structure_is_from": "OQMD"}, {"formula": "Sr(HF2)2", "space_group": "Fddd", "share_of_atoms": 0.25, "formation_energy_eV_per_atom": -2.805, "structure_is_by_analogy": true}, {"formula": "IrO2", "space_group": "P4_2/mnm", "share_of_atoms": 0.214, "formation_energy_eV_per_atom": -0.949, "structure_is_from": "the Materials Project"}], "energy_above_that_mixture_meV_per_atom": 96}, "measured": ["The calculation began from the structure of COD 2016267 (Smolentsev et al., Acta Crystallographica C, 2007, doi:10.1107/S0108270107044046).", "Measured: volume 11.71 Å³/atom (296 K, diffraction)."], "structure": {"cell": {"a": 6.024, "b": 9.692, "c": 11.803, "beta": 110.34}, "sites": [["Sr", "4e", 0.2362, 0.178, 0.0521], ["Ir", "4e", 0.1349, 0.5387, 0.2286], ["O", "4e", 0.192, 0.5878, 0.5888], ["O", "4e", 0.4336, 0.7023, 0.0109], ["H", "4e", 0.2128, 0.601, 0.6741], ["H", "4e", 0.2974, 0.6538, 0.5704], ["H", "4e", 0.3227, 0.6502, 0.9438], ["H", "4e", 0.5311, 0.1444, 0.4183], ["F", "4e", 0.0111, 0.1637, 0.1912], ["F", "4e", -0.0145, 0.6318, 0.0785], ["F", "4e", 0.1591, 0.5716, 0.8089], ["F", "4e", 0.2897, 0.0504, 0.8825], ["F", "4e", 0.2876, 0.0889, 0.6553], ["F", "4e", 0.4232, 0.6544, 0.2613]], "relaxed_in": "r²SCAN", "before_relaxation": {"source": "a measured one from the Crystallography Open Database", "space_group": "P2_1/c", "cell": {"a": 6.033, "b": 9.826, "c": 11.836, "beta": 110.83}, "sites": [["Sr", "4e", 0.2122, 0.1884, 0.0478], ["Ir", "4e", 0.1429, 0.5368, 0.2329], ["O", "4e", 0.2092, 0.5811, 0.5915], ["O", "4e", 0.4626, 0.6936, 0.0159], ["H", "4e", 0.23, 0.589, 0.656], ["H", "4e", 0.317, 0.618, 0.58], ["H", "4e", 0.364, 0.656, 0.959], ["H", "4e", 0.459, 0.136, 0.443], ["F", "4e", 0.0037, 0.1603, 0.1904], ["F", "4e", 0.0198, 0.6358, 0.0854], ["F", "4e", 0.1427, 0.5674, 0.8126], ["F", "4e", 0.2733, 0.0605, 0.8825], ["F", "4e", 0.293, 0.0896, 0.661], ["F", "4e", 0.4255, 0.6473, 0.2769]]}}, "notes_on_the_results": {"notes": ["DFT reaches this structure both by itself and after a learned potential has taken the relaxation's first steps. No distortion of lower symmetry was looked for, except any that an order of spins or orbitals brings, so the crystal may be unstable against one.", "The lowest orders that were compared lie within 1 meV per magnetic atom of each other, so in this method the crystal would order only below about 10 K, if at all, unless other pairs of spins couple more strongly.", "Through its 3 O and 5 F, Sr shares an edge with 1 Sr, and corners with 5 Ir. Through its 6 F, Ir shares corners with 5 Sr.", "The formation energy is relative to fcc Sr (ferromagnetic in r²SCAN, unlike the real metal; the moments lower that metal by about 8 meV per Sr atom), fcc Ir, O₂ molecules, H₂ molecules and F₂ molecules.", "Learned potentials relaxed some other structures of this formula and put them higher, and DFT didn't calculate them, so one may still be lower.", "The relaxed crystal is itself among the listed phases, one from the Materials Project, and the Materials Project or the COD lists a sample in its space group.", "The magnetic order is undecided, since the lowest states are too close to rank with confidence.", "The band gap is direct, at the zone-boundary point k = (0.5, 0, 0). Both edges of the gap belong to the minority spin. Here k is in the reciprocal axes of the conventional cell.", "Without a U, the gap in r²SCAN of a compound with moments on an open d shell can be several times too narrow.", "Spin–orbit coupling takes its largest spin moment from 0.51 to 0.09 μB.", "The two runs' gaps are 0.81 eV with the coupling and 0.61 eV without it, and the gap that is given adds that change to the ground state's own. With the coupling, single spins ended up to 86° from their starting order and axis, so its changes include that.", "With spin–orbit coupling, Ir's spin density can point many ways within each atom, and r²SCAN has no unique form for that. The run with it takes the locally collinear form, which follows the spin's direction at each point. The gap and Ir's spin can depend strongly on that choice, and on the code. The projected form, which is our DFT code's default and takes only the spin along one axis, tends to give narrower gaps, and the multicollinear form wider ones. None is known to be the most accurate. We haven't tested this form's energies or densities of states against another code."]}, "run_times": {"relaxation_and_ground_state": ["The learned potential PET-MAD, first guess at the structure, which DFT may not use (56 atoms): 20 s on 4 vCPUs (AMD EPYC).", "Our DFT code, r²SCAN single point, 22 runs: from 12 s (56 atoms, 36 k-points, light settings) to 2.5 min (56 atoms, 72 k-points, spin-polarised) on 16 vCPUs (AMD EPYC), summing to 17 min.", "Our DFT code, r²SCAN relaxation, 2 runs (56 atoms, spin-polarised, 13 steps): 1.8 min (36 k-points) and 1.9 min (16 k-points) on 16 vCPUs (AMD EPYC).", "Our DFT code, r²SCAN single point with band energies, 2 runs (56 atoms, 72 k-points, spin-polarised): 82 s (bands at 34 k-points) and 2.2 min (bands at 100 k-points) on 16 vCPUs (AMD EPYC).", "Our DFT code, r²SCAN single point with band energies (56 atoms, 24 k-points, bands at 16 k-points, spin-polarised): 32 s on 16 vCPUs (Intel Xeon).", "Our DFT code, r²SCAN+SOC single point with band energies (56 atoms, 24 k-points, bands at 16 k-points, with a search for the band edges over many further k-points): 12 min on 16 vCPUs (Intel Xeon).", "Together these used 9.8 vCPU-hours."]}}